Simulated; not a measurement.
{"formula": "C16H6Cu2N16", "space_group": "P2_1/c", "property": "refractive index and optical absorption", "method": {"name": "r²SCAN+rVV10 by independent particles, moved to HSE06's gap, without excitons, local fields, phonons or spin–orbit coupling", "program": "dft", "known_error": "We have no test on magnets, and in our tests on 54 other crystals with direct gaps over 1.2 eV, it missed the refractive index measured below the gap by 3% on average."}, "notes": ["The onsets share the error of HSE06's gap. In our tests on 44 magnetic insulators of 3d metals, HSE06 missed the measured gap, mostly an edge of absorption, by 0.7 eV on average, and was usually too wide.", "Coordinates of k are in the reciprocal axes of the conventional cell.", "The remaining notes are on the crystal's structure and ground state.", "Without a U, the gap in r²SCAN+rVV10 of a compound with moments on an open d shell can be several times too narrow.", "r²SCAN+rVV10 can choose the wrong magnetic order, or give one to a crystal that really has none."], "caution": "Some of these results are doubtful; see the notes after them.", "values": {"refractive_index_at_long_wavelengths": 1.86, "electronic_permittivity": 3.47, "refractive_index_at_589_nm": 1.94, "refractive_index_at_589_nm_by_polarisation": {"along b": 1.81, "at 32° from c": 1.92, "at 54° from a": 2.07}, "birefringence_at_long_wavelengths": 0.216, "birefringence_at_589_nm": 0.263, "abbe_number": 12, "onset_of_direct_absorption_at_1_per_μm_eV": 3.08, "onset_above_band_gap_eV": 0.04, "onset_of_direct_absorption_at_10_per_μm_eV": 3.09, "direct_absorption_at_589_nm_per_μm": 0, "efficiency_of_an_ideal_solar_cell_0.5_μm_thick_by_direct_absorption_percent": 3.4}, "structure": {"cell": {"a": 7.542, "b": 10.922, "c": 12.169, "beta": 112.35}, "sites": [["Cu", "4e", 0.1877, 0.0258, 0.2417], ["C", "4e", 0.0547, 0.5549, 0.5015], ["C", "4e", 0.1259, 0.7076, 0.3983], ["C", "4e", 0.1321, 0.0417, 0.6529], ["C", "4e", 0.2533, 0.7445, 0.0048], ["C", "4e", 0.2756, 0.695, 0.6091], ["C", "4e", 0.277, 0.2495, 0.9015], ["C", "4e", 0.4243, 0.1402, 0.0748], ["C", "4e", 0.42, 0.0505, 0.63], ["N", "4e", 0.023, 0.6084, 0.3978], ["N", "4e", 0.0189, 0.0412, 0.6966], ["N", "4e", 0.177, 0.5921, 0.6068], ["N", "4e", 0.2572, 0.1823, 0.3234], ["N", "4e", 0.2383, 0.0427, 0.5911], ["N", "4e", 0.2804, 0.1684, 0.9779], ["N", "4e", 0.4148, 0.5614, 0.8488], ["N", "4e", 0.4594, 0.6056, 0.3358], ["H", "4e", 0.1031, 0.7507, 0.8135], ["H", "4e", 0.3332, 0.6624, 0.0046], ["H", "4e", 0.3716, 0.7281, 0.6953]], "relaxed_in": "r²SCAN+rVV10", "starting_structure": "a measured one from the Crystallography Open Database"}, "ground_state": {"method": "r²SCAN+rVV10", "program": "dft", "energy_above_hull_meV_per_atom": 338, "magnetic_order": "antiferromagnetic"}, "notes_on_the_results": {"notes": ["Every transition is moved up by 1.74 eV, which makes the least direct gap 3.08 eV, as in HSE06. The band gap in HSE06 is 3.04 eV, and without phonons nothing is absorbed between the two.", "The transition across r²SCAN+rVV10's least direct gap, at the zone-boundary point k = (0, 0.5, 0), is weak: its Kane energy 2|p|²/m is 0.09 eV, as a mean over polarisations. Several states lie at each end, and the Kane energy is summed over those at one end. The first transition at that point whose mean Kane energy is 1 eV or more lies 2.63 eV higher. But absorption is strong just above that gap, so the transition across the least direct gap doesn't describe the edge.", "Up to 10 eV, the mean ε₂, smoothed by 0.1 eV, has 6 peaks, of which the lowest in energy and the most prominent are 1.5 at 3.6 eV, 2.8 at 5.8 eV, 2.1 at 6.6 eV and 5.4 at 7.5 eV.", "Sunlight (AM1.5G) offers 1.6 mA/cm² above the band gap of 3.04 eV, of which a film 500 nm thick on a mirror, with no reflection at its front, absorbs 1.3. With only the radiative loss of a perfect absorber with that gap, a film's efficiency would be 3.4%. That is as uncertain as the absorption near the edge.", "The shift exceeds the gap that it corrects, so the strength of the absorption near the edge is uncertain. Where that absorption is strong, the index is uncertain too, even at long wavelengths. In a magnet one shift for all transitions is crude, and those within an ion's own shell, which colour many such crystals, are missing. Local fields would lower the index and the absorption most for light polarised perpendicular to its chains.", "The remaining notes are on the crystal's structure and ground state.", "The crystal's relaxation moved far from the starting structure."]}, "run_times": {"this_property": ["HSE06 single point with band energies (80 atoms, 6 k-points, bands at 7 k-points, spin-polarised): 3.6 min on 32 vCPUs (Intel Xeon).", "r²SCAN+rVV10 single point with independent-particle optics (80 atoms, 54 k-points, 399 bands, k·p interpolation between the k-points, spin-polarised): 9.2 min on 16 vCPUs (Intel Xeon).", "r²SCAN+rVV10 single point with independent-particle optics (80 atoms, 54 k-points, 1 k-point for the optics, 98 empty bands, spin-polarised): 11 min on 16 vCPUs (Intel Xeon).", "Together these used 7.4 vCPU-hours."]}}